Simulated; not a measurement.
{"formula": "K3PmSm2O6", "space_group": "C2/m", "property": "band gap", "method": {"name": "HSE06, without phonons or spin–orbit coupling", "program": "our DFT code", "known_error": "In our tests on crystals other than halides to which it gave 4 to 6 eV, HSE06 missed 14 measured band gaps by 0.4 eV on average, nearly always too narrow, and 28 edges of absorption by as much, either way."}, "notes": ["Real 4f levels can lie within the gap, and absorb light below it.", "Coordinates of k are in the reciprocal axes of the conventional cell.", "The remaining notes are on the crystal's structure and ground state.", "Pm and Sm are calculated as trivalent, with their 4f electrons held in the core, so those moments and levels are left out. Their PAW files are pslibrary's, regenerated with an added f projector that was set by agreement with VASP.", "Sm's empty 4f level may really lie below the conduction band, and narrow the gap."], "values": {"band_gap_eV": 5.26, "gap_type": "indirect", "valence_top_at": "Γ", "conduction_bottom_at": "zone-boundary point k = (0, 1, 0)", "least_direct_gap_eV": 5.36, "least_direct_gap_at": "zone-boundary point k = (0.5, 0.5, −0.5)"}, "structure": {"cell": {"a": 6.182, "b": 10.707, "c": 6.56, "beta": 108.31}, "sites": [["K", "2a", 0, 0, 0], ["K", "4g", 0, 0.333, 0], ["Pm", "2d", 0, 0.5, 0.5], ["Sm", "4h", 0, 0.1667, 0.5], ["O", "4i", 0.2283, 0, 0.6911], ["O", "8j", 0.2313, 0.3323, 0.6909]], "relaxed_in": "r²SCAN", "starting_structure": "a calculated one from the Alexandria database"}, "ground_state": {"method": "r²SCAN", "program": "our DFT code", "energy_above_hull_meV_per_atom": 0, "band_gap_eV": 4.23, "magnetic_order_without_4f_moments": "none"}, "run_times": {"this_property": ["Our DFT code, HSE06 single point with band energies (12 atoms, 3×3×3 k-mesh, bands at 7 k-points): 57 s on 16 vCPUs (Intel Xeon)."]}}